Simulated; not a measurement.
{"material": "amorphous SiO₂/largely crystalline HfO₂ with an oxide layer of 50% B and 50% Ca, at 10.9×10¹⁴ cations/cm²", "family": "thinner and thicker dipole layers between amorphous silica and largely crystalline hafnia", "design": {"dopant": "B", "codopant": "Ca", "share": 50, "cations": 12}, "added_cations_1e14_per_cm2": {"B": 5.44, "Ca": 5.44}, "method": "Learned potentials made this structure. NEP89 quenched the two films, and PET-MAD relaxed them, and then, with every mass set to 25 u, melted the middle of the stack at 5000 K, held it at 3200 K for 4.5 ps, cooled it to 1400 K in 9 ps and then to 100 K, and relaxed it. r²SCAN at 500 eV (PAW, Γ point, dipole correction) then relaxed it for up to 12 steps, towards 0.12 eV/Å. Atoms tagged 0 stayed where the potentials put them, and those tagged 2 moved as one body. The undoped stacks' and crystalline oxides' values were calculated beforehand in the DFT code, with the same PAW files. A threshold shift is the vacuum step of a blank, which is the same stack with a layer of HfO₂, less this stack's. The blank's layer has as many cations as this one. What HSE06 adds to the blank is taken from a blank with eight. No cell was tested for whether bonds still join the silica to the hafnia.", "check_against_measurements": "At this dose the method failed its check. With La, Al and Y, mean shifts from the blank were 0.37 V off, where predicting no shift gives 0.29, though the three came out in the measured order. From the stack with no layer, which wasn't the check's zero, they were 0.20 V off. The measured values were interpolated or scaled from other doses, and the other elements and quantities are unchecked at this one. No measured shift was compared for B. No measured shift was compared for Ca.", "limits": "There is no silicon channel, gate metal or fixed charge, and the layer was put at the interface by hand. The potentials have no explicit long-range electrostatics. PET-MAD's energies favour large dipoles more than r²SCAN's do, so it probably exaggerates differences between layers. The slab's free faces can set its gap. The melt's height is fixed by an assumed volume for each oxide, which the added thickness mostly repeats.", "note": "This is one small glass. Its step scatters from glass to glass by 0.6 to 1.2 V, depending on the layer, so only the mean of many is a prediction. A state's shares are as the DFT code divides it among the atoms, and another division would give other shares.", "zero_of_the_shifts": "The blank only adds HfO₂ to HfO₂, which should shift nothing, yet its vacuum step lies 0.41 ± 0.05 V from that of the stack with no layer, for an unknown cause. So the zero of these shifts is unsure by about that much, and those from the blank were mostly more negative than the measured ones.", "threshold_shift_of_all_cells_V": {"mean": -0.853, "standard_error": 0.074, "cells": 128, "mean_from_the_stack_with_no_layer": -0.443}, "r2SCAN": {"vacuum_step_hafnia_less_silica_eV": -1.051, "slab_gap_eV": 3.866, "highest_filled_state_shares": {"Si": 0.04, "O": 0.94, "Hf": 0.0, "B": 0.01, "Ca": 0.01}, "lowest_empty_state_shares": {"Si": 0.0, "O": 0.4, "Hf": 0.6, "B": 0.0, "Ca": 0.0}, "threshold_shift_V": -0.669, "largest_force_left_eV_per_angstrom": 0.066, "dopants": {"B": {"effective_coordination_number": 3.13, "oxygen_bond_angstrom": 1.387, "share_of_its_oxygens_on_Si": 0.22, "share_of_its_oxygens_on_Hf": 0.61}, "Ca": {"effective_coordination_number": 5.15, "oxygen_bond_angstrom": 2.359, "share_of_its_oxygens_on_Si": 0.58, "share_of_its_oxygens_on_Hf": 0.33}}, "Si_O_Si_bridges": 42, "oxygens_on_one_Si": 12, "O_O_bonds": 0}, "structure_from_the_learned_potentials": {"cell_angstrom": [10.5, 10.5, 30.0], "elements": "Si O O Si Si O O O O Si O O O Si O Si O Si O O O O Si O Si Si Si Si O O Si O O O Si Si Si Si O O O O Si O O O Si O O O O O O O O Si O O O O O O O O O Si O Si O Si O Si O O O Hf O O Hf O Hf Hf Hf O O Hf Hf O Hf O O O Hf O Hf O O O O O Hf Hf O O Hf O Hf O O O O O O Hf Hf O O Hf O O O O O Hf O Hf O O O Hf O Hf O O O Hf Hf O O Hf O O O O O O O O O B Ca B B O Ca O O Ca Ca O O Ca O O B Ca O O O B B", "tags": "011110101110101011011100011100110011010010000101001111111101111000100001212211212121211222211211112122212211112111122122121122222212211212112121111111111111111111111111111", "positions_angstrom": [[6.169, 8.598, 8.678], [3.412, 9.802, 12.216], [9.974, 3.237, 9.833], [9.832, 0.405, 11.786], [7.625, 4.476, 12.723], [3.147, 6.063, 6.918], [5.005, 3.257, 14.581], [7.966, 6.501, 6.175], [5.635, 7.378, 9.985], [7.6, 8.784, 12.214], [7.903, 4.905, 14.316], [3.481, 0.656, 8.338], [6.632, 5.607, 12.036], [1.668, 5.991, 7.609], [6.155, 9.453, 11.782], [1.436, 3.488, 6.309], [3.748, 0.803, 16.057], [0.38, 2.148, 15.394], [7.749, 8.847, 8.869], [10.332, 6.028, 14.913], [5.062, 1.583, 10.26], [1.849, 7.73, 11.385], [9.06, 3.06, 6.655], [9.16, 4.525, 7.3], [2.323, 1.757, 8.526], [10.336, 4.269, 11.071], [5.316, 6.05, 11.027], [0.881, 7.163, 10.228], [2.502, 4.258, 5.296], [5.231, 5.897, 5.518], [8.844, 7.907, 9.607], [9.0, 4.358, 11.974], [0.892, 1.212, 9.048], [1.892, 6.64, 9.088], [4.939, 9.919, 12.786], [9.277, 4.912, 15.356], [6.396, 6.218, 6.662], [1.934, 9.043, 12.387], [6.425, 4.864, 7.6], [9.197, 1.808, 7.688], [7.272, 8.086, 13.676], [5.918, 7.503, 7.518], [6.14, 3.351, 7.023], [2.119, 2.193, 6.974], [5.834, 2.175, 8.092], [2.946, 2.854, 9.614], [3.899, 4.96, 5.946], [5.246, 0.927, 13.242], [10.445, 3.09, 5.715], [4.702, 3.563, 6.274], [10.494, 5.89, 10.674], [0.869, 10.176, 11.869], [1.203, 4.057, 11.865], [10.106, 1.782, 12.471], [4.207, 6.246, 12.18], [4.332, 3.086, 10.49], [4.101, 2.974, 12.115], [9.249, 0.647, 10.225], [7.493, 2.953, 6.14], [4.982, 4.567, 10.212], [8.187, 7.732, 11.105], [10.376, 8.4, 9.864], [9.787, 3.36, 15.368], [9.209, 6.753, 8.506], [0.376, 6.528, 6.688], [5.028, 0.92, 8.757], [8.742, 9.89, 12.445], [9.854, 1.72, 9.171], [5.696, 10.062, 8.257], [9.309, 6.097, 7.058], [1.32, 4.409, 7.669], [5.312, 2.531, 13.212], [7.321, 10.18, 22.886], [9.451, 0.718, 17.461], [2.067, 2.445, 24.652], [5.572, 3.816, 23.176], [7.413, 0.787, 19.091], [0.3, 8.644, 19.134], [3.823, 6.4, 24.279], [2.09, 8.71, 21.06], [2.071, 3.815, 23.178], [5.809, 10.074, 19.281], [9.07, 9.066, 23.179], [5.526, 3.549, 21.012], [5.574, 5.254, 24.702], [7.368, 2.274, 20.545], [0.199, 7.261, 20.584], [7.32, 7.654, 22.695], [0.323, 6.401, 24.279], [0.318, 7.653, 22.694], [9.071, 7.696, 24.652], [5.615, 8.785, 20.907], [2.152, 9.882, 19.415], [5.573, 0.004, 24.702], [4.673, 7.519, 17.386], [4.273, 3.016, 18.778], [8.853, 6.306, 20.039], [9.152, 3.585, 20.986], [2.068, 7.694, 24.654], [2.15, 9.733, 17.214], [2.07, 9.065, 23.18], [7.323, 6.401, 24.278], [3.816, 7.653, 22.696], [0.959, 2.028, 16.957], [0.321, 1.152, 24.276], [0.321, 10.179, 22.888], [0.366, 2.172, 20.627], [5.541, 6.159, 20.831], [2.125, 1.053, 20.829], [7.606, 8.728, 19.04], [0.317, 2.403, 22.692], [6.139, 6.548, 18.454], [1.911, 6.184, 21.215], [9.191, 4.599, 18.934], [7.165, 7.389, 20.542], [9.071, 0.004, 24.702], [3.814, 2.403, 22.693], [5.284, 4.683, 19.247], [0.323, 4.93, 22.889], [2.072, 0.003, 24.703], [5.984, 7.33, 15.53], [5.568, 2.446, 24.648], [0.682, 5.39, 19.455], [3.703, 7.112, 20.719], [2.074, 5.253, 24.704], [3.822, 1.152, 24.277], [9.068, 2.446, 24.648], [3.821, 4.929, 22.889], [5.569, 7.696, 24.65], [9.071, 3.817, 23.176], [7.274, 3.841, 19.116], [7.322, 1.152, 24.275], [3.82, 10.179, 22.889], [10.085, 2.782, 18.726], [8.853, 5.276, 16.974], [5.57, 9.067, 23.178], [3.952, 2.022, 20.497], [7.317, 2.405, 22.692], [1.922, 3.723, 20.853], [9.147, 10.059, 19.414], [9.072, 5.254, 24.702], [9.077, 8.695, 21.084], [7.322, 4.932, 22.886], [2.892, 7.127, 16.404], [6.745, 3.097, 12.655], [5.562, 9.25, 17.46], [5.68, 1.055, 20.839], [10.155, 0.661, 15.21], [3.909, 0.344, 19.173], [9.618, 10.471, 16.273], [0.822, 7.98, 15.744], [6.125, 8.172, 14.451], [2.973, 0.028, 16.629], [1.711, 8.381, 13.804], [1.807, 2.006, 12.449], [9.174, 0.99, 20.844], [4.323, 5.341, 16.919], [5.198, 5.469, 14.216], [1.9, 5.9, 13.091], [1.711, 2.416, 14.582], [3.299, 5.361, 19.625], [7.834, 7.582, 16.975], [2.96, 5.197, 14.976], [0.571, 0.735, 19.033], [0.043, 1.617, 17.938], [3.407, 3.023, 16.148], [3.572, 8.147, 19.014], [5.07, 8.963, 14.106], [9.343, 9.152, 16.314], [1.939, 5.075, 20.233], [3.286, 5.842, 16.106]]}, "structure_after_r2SCAN": {"cell_angstrom": [10.5, 10.5, 30.0], "elements": "Si O O Si Si O O O O Si O O O Si O Si O Si O O O O Si O Si Si Si Si O O Si O O O Si Si Si Si O O O O Si O O O Si O O O O O O O O Si O O O O O O O O O Si O Si O Si O Si O O O Hf O O Hf O Hf Hf Hf O O Hf Hf O Hf O O O Hf O Hf O O O O O Hf Hf O O Hf O Hf O O O O O O Hf Hf O O Hf O O O O O Hf O Hf O O O Hf O Hf O O O Hf Hf O O Hf O O O O O O O O O B Ca B B O Ca O O Ca Ca O O Ca O O B Ca O O O B B", "tags": "011110101110101011011100011100110011010010000101001111111101111000100001212211212121211222211211112122212211112111122122121122222212211212112121111111111111111111111111111", "positions_angstrom": [[6.169, 8.598, 8.678], [3.355, 9.965, 12.0], [9.985, 3.262, 9.757], [9.772, 0.484, 11.765], [7.54, 4.584, 12.514], [3.147, 6.063, 6.918], [4.988, 3.266, 14.514], [7.966, 6.501, 6.175], [5.571, 7.466, 9.93], [7.559, 8.88, 12.114], [7.785, 5.094, 14.07], [3.481, 0.656, 8.338], [6.575, 5.7, 11.814], [1.668, 5.991, 7.609], [6.135, 9.546, 11.597], [1.436, 3.488, 6.309], [3.458, 0.79, 15.461], [0.236, 2.292, 14.983], [7.749, 8.847, 8.869], [10.291, 6.127, 14.534], [5.036, 1.626, 10.245], [1.815, 7.824, 11.348], [9.06, 3.06, 6.655], [9.16, 4.525, 7.3], [2.323, 1.757, 8.526], [10.299, 4.329, 10.973], [5.226, 6.111, 10.9], [0.877, 7.229, 10.187], [2.502, 4.258, 5.296], [5.231, 5.897, 5.518], [8.863, 7.929, 9.58], [8.915, 4.407, 11.787], [0.892, 1.212, 9.048], [1.892, 6.64, 9.088], [4.889, 10.025, 12.569], [9.186, 5.072, 15.021], [6.396, 6.218, 6.662], [1.907, 9.169, 12.298], [6.425, 4.864, 7.6], [9.197, 1.808, 7.688], [7.156, 8.167, 13.544], [5.918, 7.503, 7.518], [6.14, 3.351, 7.023], [2.119, 2.193, 6.974], [5.834, 2.175, 8.092], [2.903, 2.863, 9.612], [3.899, 4.96, 5.946], [5.278, 0.984, 13.092], [10.445, 3.09, 5.715], [4.702, 3.563, 6.274], [10.47, 5.978, 10.656], [0.797, 10.259, 11.793], [1.162, 4.122, 11.761], [10.057, 1.895, 12.375], [4.132, 6.291, 12.058], [4.31, 3.137, 10.438], [4.065, 3.056, 12.058], [9.2, 0.669, 10.2], [7.493, 2.953, 6.14], [4.903, 4.619, 10.093], [8.222, 7.8, 11.087], [10.389, 8.458, 9.77], [9.647, 3.511, 14.992], [9.209, 6.753, 8.506], [0.376, 6.528, 6.688], [5.028, 0.92, 8.757], [8.677, 9.986, 12.436], [9.854, 1.72, 9.171], [5.696, 10.062, 8.257], [9.309, 6.097, 7.058], [1.32, 4.409, 7.669], [5.285, 2.584, 13.126], [6.999, 10.421, 22.409], [9.167, 0.958, 17.001], [1.746, 2.686, 24.174], [5.25, 4.057, 22.699], [7.1, 1.041, 18.616], [0.004, 8.833, 18.629], [3.501, 6.641, 23.802], [1.759, 8.93, 20.589], [1.749, 4.056, 22.701], [5.5, 10.32, 18.811], [8.749, 9.307, 22.702], [5.194, 3.764, 20.54], [5.252, 5.496, 24.225], [7.042, 2.509, 20.068], [-0.108, 7.503, 20.116], [6.998, 7.895, 22.217], [0.001, 6.642, 23.802], [-0.004, 7.894, 22.217], [8.749, 7.937, 24.175], [5.321, 9.03, 20.438], [1.858, 10.092, 18.959], [5.251, 0.246, 24.224], [4.439, 7.734, 17.004], [3.97, 3.215, 18.307], [8.546, 6.563, 19.565], [8.844, 3.827, 20.514], [1.746, 7.936, 24.177], [1.858, 9.845, 16.763], [1.748, 9.306, 22.703], [7.001, 6.642, 23.801], [3.494, 7.894, 22.218], [0.76, 2.183, 16.575], [-0.0, 1.393, 23.799], [-0.001, 10.42, 22.411], [0.074, 2.378, 20.17], [5.213, 6.376, 20.377], [1.824, 1.264, 20.386], [7.295, 8.992, 18.575], [-0.004, 2.644, 22.215], [5.926, 6.84, 18.095], [1.588, 6.403, 20.776], [8.924, 4.816, 18.543], [6.829, 7.617, 20.051], [8.749, 0.245, 24.225], [3.493, 2.644, 22.216], [4.99, 4.911, 18.759], [0.001, 5.171, 22.412], [1.75, 0.245, 24.226], [5.762, 7.368, 15.261], [5.247, 2.687, 24.17], [0.38, 5.61, 19.007], [3.378, 7.309, 20.276], [1.752, 5.494, 24.226], [3.5, 1.393, 23.8], [8.747, 2.687, 24.171], [3.5, 5.17, 22.411], [5.247, 7.937, 24.173], [8.75, 4.058, 22.699], [6.97, 4.081, 18.659], [7.0, 1.394, 23.798], [3.499, 10.42, 22.412], [9.816, 2.999, 18.268], [8.724, 5.509, 16.582], [5.249, 9.308, 22.7], [3.638, 2.249, 20.035], [6.995, 2.646, 22.214], [1.605, 3.944, 20.394], [8.83, 10.305, 18.947], [8.751, 5.496, 24.225], [8.793, 8.952, 20.602], [7.0, 5.173, 22.409], [2.652, 7.122, 16.144], [6.669, 3.204, 12.516], [5.246, 9.485, 16.988], [5.366, 1.278, 20.365], [10.044, 0.781, 14.828], [3.591, 0.584, 18.687], [9.42, 10.648, 15.872], [0.62, 8.097, 15.552], [5.949, 8.218, 14.204], [2.674, 0.067, 16.084], [1.724, 8.581, 13.745], [1.792, 2.061, 12.178], [8.851, 1.237, 20.376], [4.219, 5.471, 16.7], [5.091, 5.459, 14.037], [1.731, 5.951, 13.013], [1.613, 2.558, 14.261], [2.983, 5.571, 19.182], [7.644, 7.756, 16.606], [2.864, 5.148, 14.796], [0.265, 0.924, 18.603], [-0.227, 1.825, 17.505], [3.227, 3.015, 15.919], [3.314, 8.387, 18.597], [4.919, 9.011, 13.838], [9.131, 9.332, 15.95], [1.628, 5.3, 19.784], [3.134, 5.863, 15.892]]}, "run_times": ["melt and quench of 2 cells with the learned potential PET-MAD, 64 runs (171 atoms): 2,069 to 6,524 s each on 4 vCPUs (AMD EPYC, Intel Xeon).", "r²SCAN relaxation, 128 runs (171 atoms): 123 to 849 s each on 16 vCPUs (AMD EPYC, Intel Xeon).", "HSE06 single point, 4 runs (171 atoms): 473 to 707 s each on 16 vCPUs (AMD EPYC)."]}